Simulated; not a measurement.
{"formula": "TlCoScCl6", "space_group": "C2", "property": "magnetic ground state among collinear orders", "method": {"name": "r²SCAN+U+rVV10 (U = 2.3 eV on Co)", "program": "dft", "known_error": "On oxides and halides with a U in our tests, it told rightly whether a magnet has a net moment or is an antiferromagnet in 158 of 184, missed measured ordered moments by 0.3 μB on average, and gave an order to 10 of 11 that really have none. Its competing phases and elements may have used any of our builds. Put on one zero, their energies agreed within 0.13 meV per atom in nine of ten, but about one magnetic run in fifty ended in another state."}, "notes": ["The moments are spins alone, and a site's is that within a sphere whose radius is about 0.4 of its atom's shortest bond.", "A label such as Cl3 counts that element's sites, in the structure's order.", "The values with spin–orbit coupling rest on a further run, with no atom moved and the spins started along c. All the others leave it out.", "The crystal's structure is within 0.1 Å of space group P312.", "In our tests on five chlorides and bromides, the gap in r²SCAN with a U was up to 1.5 eV too narrow.", "With a U, an order of the d orbitals can distort a crystal far more than it really does."], "caution": "Some of these results are doubtful; see the notes after them.", "structure": {"cell": {"a": 6.399, "b": 11.118, "c": 6.928, "beta": 90.18}, "sites": [["Tl", "2a", 0, 0, 0], ["Co", "2b", 0, 0.6665, 0.5], ["Sc", "2b", 0, 0.3336, 0.5], ["Cl", "4c", 0.1225, 0.502, 0.7077], ["Cl", "4c", 0.1819, 0.8132, 0.7036], ["Cl", "4c", 0.1892, 0.1849, 0.7051]], "relaxed_in": "r²SCAN+U+rVV10 (U = 2.3 eV on Co)", "starting_structure": "a calculated one from the Alexandria database"}, "values": {"magnetic_order": "antiferromagnetic", "kind_of_order_is_decided_in_this_method": false, "net_moment_μB_per_formula_unit": 0.0, "site_moments_μB": {"Co": [2.68, -2.68], "Cl3": [0.03, -0.03], "Cl1": [0.03, -0.03], "Cl2": [0.03, -0.03]}, "with_spin_orbit": {"sizes_of_spin_moments_μB": {"Co": 2.67}}, "without_it_on_the_same_k_points": {"sizes_of_spin_moments_μB": {"Co": 2.68}}, "list_of_orders": [{"order": "the ground state's order (spins opposed in 2/3 of the Co–Co pairs at 6.41 Å and all at 6.93 Å)", "energy_meV_per_magnetic_atom": -0.4}, {"order": "spins opposed in 2/3 of the Co–Co pairs at 6.41 Å and none at 6.93 Å", "energy_meV_per_magnetic_atom": -0.4}, {"order": "spins opposed in none of the Co–Co pairs at 6.41 Å and all at 6.93 Å", "energy_meV_per_magnetic_atom": -0.3}, {"order": "parallel spins", "energy_meV_per_magnetic_atom": 0}]}, "ground_state": {"method": "r²SCAN+U+rVV10", "program": "dft", "energy_above_hull_meV_per_atom": 29}, "notes_on_the_results": {"notes": ["By their coarse meshes of k-points, the list's energies can be several meV off.", "The lowest orders that were compared lie within 1 meV per magnetic atom of each other, so in this method the crystal would order only below about 10 K, if at all, unless other pairs of spins couple more strongly.", "The crystal's relaxation began in space group P312 with 9 atoms in the primitive cell, and didn't keep that symmetry.", "The magnetic order is undecided, since the lowest states are too close to rank with confidence. One of them has a net moment of 3.0 μB per formula unit, and the values are for another. Spins are opposed in 2/3 of the Co–Co pairs at 6.41 Å and in all at 6.93 Å. With its spins parallel, the net moment is 3.00 μB per formula unit, which counts the spin outside the spheres too.", "This is the lowest state found from seven collinear starts. The list's distances and energies, per Co, are from rougher runs with fewer k-points, on the structure relaxed from parallel spins. With the full k-points, and relaxed only where that promised a gain, this state lies 0.4 meV per Co below parallel spins. Relaxing this order promised next to no gain, so its structure is the one to which the parallel start relaxed. The gap depends on the order: in r²SCAN+U+rVV10 and on the same k-points, another state, with a net moment of 3.0 μB per formula unit, has a gap that is 0.22 eV narrower. The list leaves out the state without moments, which lies at +2500.", "The electrons with a U may settle in several states, and this is the lowest that a search found in this cell. The orbitals with a U have less symmetry than the starting structure, and the atoms were free to follow. A run that starts from free atoms' orbitals, with high parallel spins, ends instead in a metal. That lies 104 meV per atom above the lowest state that a search of the orbitals finds, with both on a starting guess that a learned potential had relaxed and DFT hadn't."]}}